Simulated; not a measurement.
{"formula": "BP", "space_group": "P6_3mc", "property": "surface energy and band edges", "of": {"face": "(1 0 -1 0)", "termination": "BP, with BP at 0.92 Å beneath it as cut"}, "method": {"name": "r²SCAN on a slab, with HSE06 for the band edges that are marked so", "program": "dft", "known_error": "In our tests on ten faces, ionisation energies were on average 0.4 eV off in HSE06 and 0.8 in r²SCAN, and up to 1.1 and 1.7 too low (MgO), and seven faces' affinities 0.3 and 0.4 eV off on average, and up to 0.9 and 1.2; the surface energy is untested."}, "notes": ["The band edges are the crystal's own, and leave out the face's states in the gap.", "The cut breaks 11.8 B–P (1.96 Å) bonds per nm², for the two new faces together.", "The slab is bare and stoichiometric. A learned potential (PET-OMat) chose its cut and starting positions, from which r²SCAN relaxed it, with its middle held. A reconstruction may have been missed.", "The remaining notes are on the crystal's structure and ground state.", "A real form can lie above another if it is made at high pressure or temperature. DFT can also misrank two forms, as r²SCAN puts rutile above anatase, and hcp Co above bcc.", "The gap in r²SCAN is typically 20 to 30% too narrow, by our tests."], "values": {"surface_energy_J_per_m2": 1.59, "ionisation_energy_eV": 4.91, "electron_affinity_eV": 3.71, "ionisation_energy_hse06_eV": 5.2, "electron_affinity_hse06_eV": 3.49, "gap_at_face_eV": 0.47, "empty_surface_states_below_conduction_bottom_eV": 0.73, "tensile_surface_stress_averaged_over_directions_N_per_m": -0.8, "outer_atoms_move_out_from_slab_middle_A": {"B": -0.33, "P": 0.01}}, "structure": {"cell": {"a": 3.191, "c": 5.295}, "sites": [["B", "2b", "1/3", "2/3", 0], ["P", "2b", "1/3", "2/3", 0.3742]], "relaxed_in": "r²SCAN", "starting_structure": "a calculated one from the Materials Project", "slab": {"atoms": 32, "thickness_A": 22.1, "surface_cell": {"a": 3.19, "b": 5.3, "gamma": 90.0}}}, "ground_state": {"method": "r²SCAN", "program": "dft", "energy_above_hull_meV_per_atom": 14, "magnetic_order": "none"}, "notes_on_the_results": {"notes": ["The remaining notes are on the crystal's structure and ground state.", "The crystal lies 14 meV per atom above another structure of this formula, a measured one (COD 9008835) in space group F-43m."]}, "run_times": {"this_property": ["The learned potential PET-OMat, first guess at the structure, which DFT may not use (4 atoms): 10 s on 4 vCPUs (Intel Xeon).", "The learned potential PET-OMat, screening and relaxations of candidate slabs, 4 runs (at most 128 atoms): from 20 s (1 face) to 2.8 min (12 faces) on 16 vCPUs (AMD EPYC), summing to 4.7 min.", "r²SCAN relaxation in a fixed cell, 2 runs (cell with vacuum): 22 s (28 atoms, 12 k-points, 5 steps) and 37 s (24 atoms, 24 k-points, 7 steps) on 4 vCPUs (Intel Xeon Platinum 8488C).", "r²SCAN relaxation in a fixed cell, 2 runs (cell with vacuum): 12 s (44 atoms, 12 k-points, 3 steps) and 17 s (32 atoms, 35 k-points, 4 steps) on 16 vCPUs.", "r²SCAN single point, 12 runs: from 5 s (4 atoms, 245 k-points) to 43 s (44 atoms, 16 k-points, cell with vacuum) on 4 vCPUs, summing to 3.3 min.", "r²SCAN single point, 4 runs: from 17 s (32 atoms, 54 k-points, cell with vacuum) to 74 s (80 atoms, 72 k-points, cell with vacuum) on 16 vCPUs (AMD EPYC), summing to 2.1 min.", "r²SCAN single point with band energies, 2 runs (cell with vacuum): 29 s (32 atoms, 54 k-points, bands at 37 k-points) and 37 s (44 atoms, 16 k-points, bands at 28 k-points) on 16 vCPUs (AMD EPYC).", "r²SCAN single point with band energies, 2 runs (4 atoms, bands at 1 k-point): 4 s (405 k-points) and 4 s (196 k-points) on 4 vCPUs (AMD EPYC).", "HSE06 single point with band energies (4 atoms, 405 k-points, bands at 1 k-point): 7 s on 16 vCPUs (Intel Xeon).", "HSE06 single point, 2 runs (cell with vacuum): 55 s (28 atoms, 9 k-points) and 1.7 min (24 atoms, 24 k-points) on 16 vCPUs.", "Together these used 3.3 vCPU-hours.", "These runs were for 4 cuts of its faces together."]}}